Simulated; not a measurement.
{"formula": "FeAgAl2", "space_group": "P4/mmm", "property": "magnetic ordering temperature, exchange couplings and magnons", "method": {"name": "r²SCAN linear response, with a classical Monte Carlo", "program": "The DFT code and UppASD 6.0.2"}, "notes": ["The spins are turned slightly, with all the electrons free to relax, and the energy is mapped on E = −Σ J e·e over pairs of unit vectors, so a positive J favours parallel spins.", "The Curie–Weiss temperature is much rougher than an ordering temperature, and can have the wrong sign where couplings compete.", "A coupling's neighbours are the number of such pairs that an atom of its first site has, on average.", "The remaining notes are on the crystal's structure and ground state.", "r²SCAN puts the magnetic metals Cr, Fe and Co too low in energy beside many of their compounds, so one that has been made can seem unstable, most of all where that element is among its competing phases.", "r²SCAN can give a metal moments that are too large, or that the real one lacks, and can choose the wrong order."], "caution": "Some of these results are doubtful; see the notes after them.", "structure": {"cell": {"a": 2.963, "c": 6.375}, "sites": [["Fe", "1a", 0, 0, 0], ["Ag", "1b", 0, 0, 0.5], ["Al", "2h", 0.5, 0.5, 0.211]], "relaxed_in": "r²SCAN", "starting_structure": "a calculated one from the Alexandria database"}, "values": {"neel_temperature_K": 645, "mean_field_temperature_K": 961, "curie_weiss_temperature_K": -1200, "model_keeps_the_order": true, "magnon_bandwidth_meV": 418, "fastest_magnon_speed_km_per_s": 150, "mean_spins_with_what_they_induce_μB": {"Fe": 1.25}, "chief_couplings": [{"pair": "Fe–Fe", "distance_Å": 2.96, "neighbours": 4, "spins": "opposed", "J_meV": -61.2}, {"pair": "Fe–Fe", "distance_Å": 4.19, "neighbours": 4, "spins": "parallel", "J_meV": -8.3}, {"pair": "Fe–Fe", "distance_Å": 5.93, "neighbours": 4, "spins": "parallel", "J_meV": -5.1}, {"pair": "Fe–Fe", "distance_Å": 6.38, "neighbours": 2, "spins": "parallel", "J_meV": 7.5}, {"pair": "Fe–Fe", "distance_Å": 6.63, "neighbours": 8, "spins": "opposed", "J_meV": -1.6}, {"pair": "Fe–Fe", "distance_Å": 7.03, "neighbours": 8, "spins": "opposed", "J_meV": -2.2}]}, "ground_state": {"method": "r²SCAN", "program": "dft", "energy_above_hull_meV_per_atom": 41, "magnetic_order": "antiferromagnetic"}, "notes_on_the_results": {"notes": ["The state that began with all its spins parallel has lost its moments, and lies 92 meV per spin above this order in r²SCAN, which is far less than parallel spins do in the model. So its spins don't follow the model, and none of these values can be relied on.", "In this calculation it is a metal.", "All of one atom's couplings add up to: Fe +249 meV. In such a sum each counts as positive where it favours this order. The model fades them out between 12 and 24 Å, and each sum is of the faded ones, though the chief couplings are given whole. In the model, parallel spins lie 279 meV per spin above this order, with the structure held.", "In the model this order is stable against every small turn, so no spiral, canting or other order lies lower.", "The magnons are from linear spin-wave theory without anisotropy. The higher magnons would be broadened by the electrons' spin flips.", "The response is on a k-mesh of 864 points, with a smearing of 0.1 eV.", "A metal's distant couplings converge slowly. In our test on 142 metals of up to 16 atoms, by the force theorem, a k-mesh 1.5 times as fine, with the couplings faded out by 36 Å, changed the mean-field temperature by a median 1%. It changed those stiffnesses and magnon speeds that we would give as values by a median 3%, and one in ten by over 14%, and it reversed the order's stability against small turns in 9 of the metals."]}, "run_times": {"this_property": ["r²SCAN single point (8 atoms, 150 k-points, spin-polarised, light settings): 7 s on 4 vCPUs (AMD EPYC).", "r²SCAN single point with exchange couplings (8 atoms, 864 k-points, spin-polarised): 6.2 min on 4 vCPUs (Intel Xeon).", "UppASD, classical Heisenberg Monte Carlo temperature scan with the model's ground state and spin waves (2 spins and 1,010 couplings per cell, supercells of some thousands of spins): 11 min on 2 vCPUs (Intel Xeon).", "Together these used 47 vCPU-minutes."]}}